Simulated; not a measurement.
{"formula": "Ca5SnSe6", "space_group": "C2/m", "property": "refractive index and optical absorption", "method": {"name": "r²SCAN+rVV10 by independent particles, moved to HSE06's gap, without excitons, local fields, phonons or spin–orbit coupling", "program": "dft", "known_error": "In our tests on 54 crystals with direct gaps over 1.2 eV, it missed the refractive index measured below the gap by 3% on average, while Abbe numbers were about a quarter too high, and absorption near the edge was often only half the measured."}, "notes": ["The onsets share the error of HSE06's gap. In our tests on 150 semiconductors to which it gave 1 to 4 eV, HSE06 missed the measured gap by 0.3 eV on average, and was up to about 1 eV too narrow in ionic ones.", "Coordinates of k are in the reciprocal axes of the conventional cell.", "The remaining notes are on the crystal's structure and ground state.", "The gap in r²SCAN+rVV10 is typically 20 to 30% too narrow, by our tests."], "caution": "Some of these results are doubtful; see the notes after them.", "structure": {"cell": {"a": 7.272, "b": 12.596, "c": 7.268, "beta": 109.49}, "sites": [["Ca", "2a", 0, 0, 0], ["Ca", "4g", 0, 0.3353, 0], ["Ca", "4h", 0, 0.1672, 0.5], ["Sn", "2d", 0, 0.5, 0.5], ["Se", "4i", 0.2464, 0, 0.7521], ["Se", "8j", 0.2471, 0.1687, 0.2476]], "relaxed_in": "r²SCAN+rVV10", "starting_structure": "a calculated one from the Alexandria database"}, "values": {"refractive_index_at_long_wavelengths": 2.48, "electronic_permittivity": 6.13, "refractive_index_at_589_nm": 2.65, "birefringence_at_long_wavelengths": 0.002, "birefringence_at_589_nm": 0.004, "abbe_number": null, "onset_of_direct_absorption_at_1_per_μm_eV": 3.09, "onset_above_band_gap_eV": 0.56, "onset_of_direct_absorption_at_10_per_μm_eV": 3.58, "direct_absorption_at_589_nm_per_μm": 0, "efficiency_of_an_ideal_solar_cell_0.5_μm_thick_by_direct_absorption_percent": 3.1}, "ground_state": {"method": "r²SCAN+rVV10", "program": "dft", "energy_above_hull_meV_per_atom": 26, "magnetic_order": "none"}, "notes_on_the_results": {"notes": ["Every transition is moved up by 0.47 eV, which makes the least direct gap 2.89 eV, as in HSE06. The band gap in HSE06 is 2.54 eV, and without phonons nothing is absorbed between the two.", "The transition across r²SCAN+rVV10's least direct gap, at the zone-boundary point k = (0, 1, 0), is forbidden or nearly so: its Kane energy 2|p|²/m is under 0.01 eV. The first transition at that point whose mean Kane energy is 1 eV or more lies 1.15 eV higher.", "The polarisations' onsets lie close together: their spread, from where one reaches 1 per μm to where all do, is 0.06 eV.", "Up to 10 eV, the mean ε₂, smoothed, has a peak of 14 at 5.3 eV.", "The mean index rises by 0.1531 from 656 to 486 nm, for an Abbe number of 10.8, which doesn't count, since with phonons the crystal would absorb some of that light across its indirect gap.", "Sunlight (AM1.5G) offers 5.7 mA/cm² above the band gap of 2.54 eV, of which a film 500 nm thick on a mirror, with no reflection at its front, absorbs 1.5 by direct transitions. With only the radiative loss of a perfect absorber with that gap, a film's efficiency would be 3.1%. With so indirect a gap a real film also absorbs with a phonon's help, as silicon does, and could be far more efficient."]}, "run_times": {"this_property": ["HSE06 single point with band energies (12 atoms, 36 k-points, bands at 5 k-points): 35 s on 16 vCPUs (AMD EPYC).", "r²SCAN+rVV10 single point with independent-particle optics, 2 runs (12 atoms, 4×4×4 k-mesh): 66 s (1 k-point for the optics, 47 empty bands) and 27 min (82 empty bands) on 4 vCPUs (AMD EPYC).", "Together these used 2.0 vCPU-hours."]}}